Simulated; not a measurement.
{"material": "amorphous SiO₂/largely crystalline HfO₂ with an oxide layer of 75% Al and 25% Ho", "family": "dipole layers between amorphous silica and largely crystalline hafnia", "design": {"dopant": "Al", "codopant": "Ho", "share": 25}, "added_cations_1e14_per_cm2": {"Al": 5.44, "Ho": 1.81}, "method": "Learned potentials made this structure. NEP89 quenched the two films, and PET-MAD relaxed them, and then, with every mass set to 25 u, melted the middle of the stack at 5000 K, held it at 3200 K for 4.5 ps, cooled it to 1400 K in 9 ps and then to 100 K, and relaxed it. r²SCAN in our DFT code at 500 eV (PAW, Γ point, dipole correction) then relaxed it for up to 12 steps, towards 0.12 eV/Å. Atoms tagged 0 stayed where the potentials put them, and those tagged 2 moved as one body. The undoped stacks' and crystalline oxides' values were calculated beforehand in our DFT code, with the same PAW files. A threshold shift is the vacuum step of a blank, which is the same stack with a layer of HfO₂, less this stack's. The learned potential is poor for open 4f shells, so it melted Y in place of Ho, and only the DFT relaxation tells the two apart. There Ho is trivalent, with its 4f electrons held in the core, so their levels are left out of the gap.", "check_against_measurements": "This method missed its check: for six elements, differences between mean shifts were 0.32 V off, where 0.25 was allowed and predicting no change gives 0.44. That supports a large change's direction, and not its size. The other quantities are unchecked. Measured with Al alone, in other stacks: +40 mV for each 10¹⁴/cm² (Suarez-Segovia et al., IEEE Electron Device Letters), and +0.12 V for 0.56 nm of its oxide (Zheng et al., IEEE Transactions on Electron Devices, 2022). No measured shift was compared for Ho.", "limits": "There is no silicon channel, gate metal or fixed charge, and the layer was put at the interface by hand. The potentials have no explicit long-range electrostatics. PET-MAD's energies favour large dipoles more than r²SCAN's do, so it probably exaggerates differences between layers. The slab's free faces can set its gap. The melt's height is fixed by an assumed volume for each oxide, which the added thickness mostly repeats.", "note": "This is one small glass. Its step scatters from glass to glass by 0.6 to 1.2 V, depending on the layer, so only the mean of many is a prediction. A state's shares are as our DFT code divides it among the atoms, and another division would give other shares.", "caution": "Some of these results are doubtful; see the notes after them.", "zero_of_the_shifts": "The blank only adds HfO₂ to HfO₂, which should shift nothing, yet its vacuum step lies 0.26 ± 0.05 V from that of the stack with no layer, for an unknown cause. So the zero of these shifts is unsure by about that much, and those from the blank were mostly more negative than the measured ones.", "threshold_shift_of_all_cells_V": {"mean": 0.084, "standard_error": 0.072, "cells": 127, "mean_from_the_stack_with_no_layer": 0.348}, "r2SCAN": {"vacuum_step_hafnia_less_silica_eV": -1.426, "slab_gap_eV": 4.455, "highest_filled_state_shares": {"O": 0.95, "Si": 0.0, "Hf": 0.05, "Al": 0.0, "Ho": 0.0}, "lowest_empty_state_shares": {"O": 0.45, "Si": 0.01, "Hf": 0.53, "Al": 0.01, "Ho": 0.0}, "threshold_shift_V": 0.008, "largest_force_left_eV_per_angstrom": 0.107, "dopants": {"Al": {"effective_coordination_number": 4.42, "oxygen_bond_angstrom": 1.81, "share_of_its_oxygens_on_Si": 0.35, "share_of_its_oxygens_on_Hf": 0.69}, "Ho": {"effective_coordination_number": 6.18, "oxygen_bond_angstrom": 2.328, "share_of_its_oxygens_on_Si": 0.67, "share_of_its_oxygens_on_Hf": 0.67}}, "Si_O_Si_bridges": 39, "oxygens_on_one_Si": 18, "O_O_bonds": 0}, "structure_from_the_learned_potentials": {"cell_angstrom": [10.5, 10.5, 29.0], "elements": "O O O O O O Si O O O O O Si Si O O Si O O Si O O Si Si O O O Si O Si Si O O O O O Si O O O Si O O Si Si Si O Si Si Si Si Si O O Si Si O O O O O Si O O Si O O O O O O O Hf O Hf Hf O Hf Hf Hf O Hf O O O O O O O Hf Hf O Hf Hf O O O O Hf O O O Hf O O O O Hf O O O O O Hf O O O Hf Hf Hf O Hf O O O Hf Hf O O O O O O O O O O Hf Hf O O O Hf O O Al O Al Ho Al Al O O O Al O Ho Al O O O O O O", "tags": "11011101000011110100001111110101011001101010001011111001111110011000000121112121222212212121211121221121211211122111211112222122112212222121112211111111111111111111", "positions_angstrom": [[0.797, 0.276, 11.862], [2.51, 9.977, 13.767], [5.738, 10.232, 6.489], [7.929, 7.689, 17.298], [5.047, 7.58, 14.4], [3.966, 0.055, 10.858], [6.43, 6.566, 7.717], [0.307, 4.694, 13.898], [1.25, 0.537, 7.602], [0.655, 1.933, 5.482], [3.642, 8.702, 6.927], [6.142, 5.999, 9.239], [7.2, 4.453, 15.038], [5.231, 7.009, 10.245], [10.041, 1.39, 9.311], [6.521, 0.536, 10.682], [0.728, 7.141, 8.118], [4.858, 2.37, 9.831], [9.621, 7.134, 5.572], [8.644, 1.46, 8.456], [10.139, 5.967, 7.876], [3.02, 0.403, 5.809], [5.599, 2.05, 15.492], [0.06, 1.473, 12.685], [5.559, 9.69, 12.742], [6.628, 3.062, 11.613], [9.97, 7.15, 12.203], [4.985, 6.222, 13.449], [0.461, 9.756, 5.376], [8.335, 8.446, 15.898], [0.999, 1.764, 8.639], [4.974, 6.378, 11.798], [2.16, 6.698, 7.466], [0.772, 7.302, 9.721], [6.297, 5.379, 14.015], [4.944, 6.432, 7.003], [1.363, 0.512, 5.986], [7.588, 2.418, 9.259], [0.11, 9.156, 13.667], [7.773, 0.113, 8.23], [3.746, 1.193, 9.704], [8.379, 9.39, 6.06], [8.331, 4.981, 16.107], [7.14, 9.61, 7.117], [4.124, 10.233, 6.867], [3.674, 7.267, 7.638], [2.209, 6.936, 19.756], [10.28, 2.947, 6.467], [0.838, 6.996, 11.277], [10.209, 7.522, 13.774], [1.459, 9.534, 12.654], [6.398, 2.128, 10.337], [3.576, 5.637, 14.155], [0.056, 8.493, 7.523], [9.87, 8.713, 6.07], [5.472, 9.915, 11.192], [2.146, 6.091, 16.365], [1.82, 8.201, 11.823], [6.12, 3.535, 15.854], [4.095, 2.102, 14.892], [0.825, 2.815, 12.212], [9.252, 5.818, 6.519], [8.962, 2.128, 7.005], [5.85, 8.486, 10.488], [0.256, 4.353, 12.296], [9.746, 4.379, 5.876], [3.961, 7.389, 9.233], [6.796, 8.162, 7.78], [7.65, 5.815, 6.925], [4.055, 0.388, 8.36], [0.745, 3.134, 7.782], [2.247, 1.832, 9.66], [5.332, 6.775, 22.093], [8.912, 1.506, 12.541], [8.381, 0.592, 14.644], [8.793, 5.737, 18.08], [5.331, 2.891, 23.567], [7.413, 8.344, 19.471], [3.581, 4.187, 23.197], [3.789, 7.109, 15.976], [1.832, 2.892, 23.569], [7.083, 9.438, 23.194], [0.082, 0.408, 21.808], [7.081, 2.938, 21.612], [8.627, 1.615, 16.261], [5.334, 8.143, 23.564], [5.331, 0.084, 23.619], [1.924, 0.878, 16.244], [3.58, 2.937, 21.612], [1.217, 9.709, 15.552], [3.582, 9.438, 23.194], [8.56, 6.824, 19.903], [7.079, 4.188, 23.197], [0.017, 3.029, 19.496], [5.202, 4.451, 20.052], [8.824, 4.23, 19.517], [3.582, 0.41, 21.805], [4.443, 7.321, 17.819], [8.83, 6.774, 22.094], [0.085, 8.188, 21.608], [1.872, 1.763, 19.986], [9.212, 9.414, 19.17], [0.082, 9.435, 23.196], [6.798, 10.099, 18.676], [3.583, 5.66, 21.808], [10.492, 4.399, 17.685], [3.112, 8.877, 15.897], [1.831, 6.774, 22.092], [1.796, 3.671, 15.568], [6.51, 1.295, 14.371], [3.647, 4.945, 18.246], [8.832, 8.143, 23.565], [8.831, 0.084, 23.624], [6.926, 3.477, 19.599], [5.169, 1.849, 19.883], [6.767, 5.268, 18.33], [0.082, 2.935, 21.615], [8.599, 0.753, 18.239], [1.643, 5.651, 18.278], [2.038, 0.52, 18.375], [0.019, 1.256, 14.335], [5.333, 1.524, 22.094], [3.583, 8.187, 21.61], [1.831, 5.333, 23.62], [5.331, 5.334, 23.621], [3.532, 3.308, 19.547], [1.831, 1.524, 22.096], [8.833, 2.893, 23.569], [7.204, 9.414, 15.228], [0.069, 1.545, 18.103], [8.828, 5.333, 23.623], [7.08, 5.66, 21.807], [3.241, 2.278, 17.803], [7.085, 8.188, 21.609], [1.831, 8.142, 23.563], [7.084, 0.412, 21.806], [1.832, 0.083, 23.622], [3.567, 8.42, 19.536], [0.08, 4.188, 23.198], [1.05, 9.335, 17.516], [5.441, 7.286, 19.961], [8.856, 1.71, 19.991], [8.834, 1.525, 22.098], [0.079, 5.66, 21.809], [8.91, 7.412, 14.739], [1.818, 5.322, 14.73], [8.164, 3.491, 14.131], [5.136, 5.823, 18.815], [10.071, 3.32, 15.687], [2.829, 2.385, 16.053], [5.496, 0.809, 18.402], [0.029, 6.956, 18.302], [9.272, 4.297, 11.727], [1.762, 9.461, 19.774], [8.137, 3.163, 12.383], [1.657, 4.234, 19.717], [4.829, 9.926, 14.601], [0.323, 8.586, 19.047], [5.4, 0.884, 16.614], [7.003, 2.082, 18.215], [1.253, 5.44, 11.559], [9.499, 9.63, 15.988], [3.979, 10.209, 18.639], [1.091, 7.027, 14.407]]}, "structure_after_r2SCAN": {"cell_angstrom": [10.5, 10.5, 29.0], "elements": "O O O O O O Si O O O O O Si Si O O Si O O Si O O Si Si O O O Si O Si Si O O O O O Si O O O Si O O Si Si Si O Si Si Si Si Si O O Si Si O O O O O Si O O Si O O O O O O O Hf O Hf Hf O Hf Hf Hf O Hf O O O O O O O Hf Hf O Hf Hf O O O O Hf O O O Hf O O O O Hf O O O O O Hf O O O Hf Hf Hf O Hf O O O Hf Hf O O O O O O O O O O Hf Hf O O O Hf O O Al O Al Ho Al Al O O O Al O Ho Al O O O O O O", "tags": "11011101000011110100001111110101011001101010001011111001111110011000000121112121222212212121211121221121211211122111211112222122112212222121112211111111111111111111", "positions_angstrom": [[1.025, 0.383, 11.733], [2.785, 10.166, 13.616], [5.738, 10.232, 6.489], [8.212, 7.962, 17.179], [5.321, 7.74, 14.351], [4.008, 0.13, 10.85], [6.43, 6.566, 7.717], [0.554, 4.778, 13.814], [1.25, 0.537, 7.602], [0.655, 1.933, 5.482], [3.642, 8.702, 6.927], [6.142, 5.999, 9.239], [7.524, 4.646, 14.917], [5.273, 7.075, 10.209], [10.043, 1.383, 9.313], [6.571, 0.612, 10.646], [0.728, 7.141, 8.118], [4.904, 2.425, 9.824], [9.621, 7.134, 5.572], [8.644, 1.46, 8.456], [10.139, 5.967, 7.876], [3.02, 0.403, 5.809], [5.893, 2.277, 15.306], [0.34, 1.589, 12.58], [5.667, 9.763, 12.676], [6.809, 3.132, 11.576], [10.181, 7.272, 12.145], [5.244, 6.374, 13.411], [0.461, 9.756, 5.376], [8.603, 8.677, 15.762], [0.999, 1.764, 8.639], [5.118, 6.496, 11.771], [2.16, 6.698, 7.466], [0.833, 7.362, 9.691], [6.609, 5.579, 13.912], [4.944, 6.432, 7.003], [1.363, 0.512, 5.986], [7.61, 2.468, 9.205], [0.413, 9.292, 13.556], [7.773, 0.113, 8.23], [3.784, 1.251, 9.68], [8.379, 9.39, 6.06], [8.659, 5.171, 15.982], [7.14, 9.61, 7.117], [4.124, 10.233, 6.867], [3.674, 7.267, 7.638], [2.522, 7.284, 19.614], [10.28, 2.947, 6.467], [1.041, 7.099, 11.23], [10.49, 7.679, 13.687], [1.748, 9.665, 12.515], [6.456, 2.204, 10.323], [3.856, 5.786, 14.125], [0.056, 8.493, 7.523], [9.87, 8.713, 6.07], [5.521, 9.986, 11.136], [2.365, 6.339, 16.244], [2.056, 8.311, 11.694], [6.442, 3.735, 15.73], [4.4, 2.398, 14.711], [1.096, 2.93, 12.114], [9.252, 5.818, 6.519], [8.962, 2.128, 7.005], [5.853, 8.576, 10.386], [0.497, 4.457, 12.212], [9.746, 4.379, 5.876], [3.961, 7.389, 9.233], [6.796, 8.162, 7.78], [7.65, 5.815, 6.925], [4.055, 0.388, 8.36], [0.745, 3.134, 7.782], [2.28, 1.876, 9.615], [5.67, 7.128, 21.93], [9.184, 1.64, 12.468], [8.649, 0.791, 14.51], [9.118, 6.043, 17.942], [5.67, 3.244, 23.403], [7.732, 8.664, 19.312], [3.92, 4.54, 23.033], [4.013, 7.329, 15.871], [2.17, 3.244, 23.406], [7.422, 9.791, 23.031], [0.42, 0.761, 21.645], [7.42, 3.29, 21.449], [8.903, 1.833, 16.105], [5.673, 8.496, 23.401], [5.67, 0.436, 23.455], [2.32, 1.155, 16.087], [3.918, 3.289, 21.448], [1.473, 10.056, 15.388], [3.92, 9.79, 23.031], [8.884, 7.153, 19.754], [7.418, 4.54, 23.033], [0.346, 3.36, 19.327], [5.52, 4.793, 19.902], [9.135, 4.553, 19.385], [3.92, 0.762, 21.641], [4.724, 7.653, 17.681], [9.168, 7.126, 21.931], [0.424, 8.54, 21.445], [2.181, 2.091, 19.812], [9.525, 9.738, 19.021], [0.421, 9.788, 23.032], [7.116, 10.414, 18.518], [3.922, 6.013, 21.644], [10.802, 4.728, 17.566], [3.344, 9.101, 15.76], [2.17, 7.126, 21.929], [2.064, 3.901, 15.51], [6.78, 1.48, 14.201], [3.967, 5.283, 18.084], [9.171, 8.495, 23.402], [9.17, 0.437, 23.46], [7.234, 3.814, 19.434], [5.502, 2.19, 19.721], [7.082, 5.59, 18.17], [0.421, 3.288, 21.451], [8.924, 1.058, 18.094], [1.937, 5.974, 18.16], [2.371, 0.84, 18.21], [0.344, 1.352, 14.232], [5.672, 1.877, 21.93], [3.922, 8.539, 21.446], [2.17, 5.686, 23.456], [5.67, 5.686, 23.458], [3.858, 3.643, 19.386], [2.17, 1.876, 21.933], [9.172, 3.245, 23.406], [7.458, 9.612, 15.073], [0.383, 1.948, 17.855], [9.167, 5.686, 23.459], [7.419, 6.012, 21.643], [3.605, 2.589, 17.654], [7.424, 8.541, 21.446], [2.17, 8.494, 23.4], [7.423, 0.764, 21.643], [2.171, 0.435, 23.458], [3.893, 8.749, 19.376], [0.419, 4.54, 23.035], [1.302, 9.702, 17.36], [5.77, 7.608, 19.804], [9.233, 2.021, 19.828], [9.172, 1.877, 21.934], [0.418, 6.012, 21.645], [9.211, 7.596, 14.679], [2.076, 5.488, 14.626], [8.456, 3.657, 14.011], [5.456, 6.156, 18.658], [10.362, 3.525, 15.642], [3.179, 2.672, 15.914], [5.82, 1.135, 18.242], [0.34, 7.292, 18.159], [9.526, 4.381, 11.602], [2.086, 9.795, 19.599], [8.361, 3.284, 12.27], [1.989, 4.562, 19.589], [5.103, 10.095, 14.559], [0.638, 8.923, 18.89], [5.695, 1.135, 16.454], [7.336, 2.385, 18.079], [1.495, 5.555, 11.495], [9.755, 9.863, 15.83], [4.306, 10.547, 18.511], [1.38, 7.117, 14.208]]}, "notes_on_the_results": {"known_limit": "Where our DFT code holds a lanthanide's 4f shell in the core, it uses pslibrary's PAW files with an added f projector. That projector was set by agreement with VASP, so a repeat in VASP isn't wholly independent. "}, "run_times": ["melt and quench of 2 cells with the learned potential PET-MAD, 64 runs (164 atoms): 3,241 to 6,886 s each on 4 vCPUs (AMD EPYC, Intel Xeon).", "r²SCAN relaxation in our DFT code, 128 runs (164 atoms): 120 to 968 s each on 16 vCPUs (AMD EPYC, Intel Xeon).", "HSE06 single point in our DFT code, 4 runs (164 atoms): 566 to 756 s each on 16 vCPUs (AMD EPYC, Intel Xeon)."]}